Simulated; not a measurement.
{"formula": "TiRh3", "space_group": "Pm-3m", "property": "relaxed structure and ground state", "method": {"name": "LAK", "program": "VASP 6.6.1", "in_general": "The crystal is relaxed with density functional theory in VASP, a plane-wave PAW code, using LAK, a meta-GGA functional, with spin. DFT starts from a learned potential's guess (PET-MAD or PET-OMat) where that lies near the starting structure, and from the starting structure too where the guess goes far. A few collinear magnetic orders are tried wherever a moment survives, and the relaxation keeps the starting symmetry unless such an order lowers it. All this is at 0 K, for perfectly ordered crystals, without zero-point energy, spin–orbit coupling, a Hubbard U or long-range dispersion forces. VASP gives the energies, forces and stresses, and our own optimiser moves the atoms and the cell, with the stress corrected for the finite cutoff."}, "values": {"volume_Å3_per_atom": 14.59, "density_g_per_cm3": 10.15, "formation_energy_eV_per_atom": -0.625, "band_gap_eV": 0.0, "magnetic_order": "none"}, "structure": {"cell": {"a": 3.879}, "sites": [["Ti", "1a", 0, 0, 0], ["Rh", "3c", 0, 0.5, 0.5]], "relaxed_in": "LAK", "starting_structure": "a measured one from the Crystallography Open Database", "before_relaxation": {"space_group": "Pm-3m", "cell": {"a": 3.822}, "sites": [["Ti", "1a", 0, 0, 0], ["Rh", "3c", 0, 0.5, 0.5]]}}, "measured": ["Measured at an unlisted temperature: a = 3.822 Å (Transactions of the American Institute of Mining, Metallurgical and Petroleum Engineers 215, 976, 1959; COD 1537861). The relaxed volume is 4.5% larger."], "notes_on_the_results": {"notes": ["Relaxed TiRh₃: space group Pm-3m, 4 atoms in the primitive cell, 14.59 Å³ per atom, 10.15 g/cm³", "Neighbours: Ti has 12 Rh at 2.74 Å [cuboctahedron]. Rh has 4 Ti at 2.74 Å and 8 Rh at 2.74 Å [cuboctahedron]. The shortest Ti–Ti distance is 3.88 Å.", "Formation energy: −0.625 eV per atom, from ω-Ti (space group P6/mmm, ferrimagnetic in LAK, unlike the real metal; LAK puts this form 16 meV per atom lower than hcp Ti) and fcc Rh (space group Fm-3m).", "Magnetism: no moments. No lower state came from starting with parallel or opposed spins.", "Band gap (LAK): none, so it is a metal. The density of states at the Fermi level, averaged over about 0.1 eV, is 0.83 per eV per atom."]}, "run_times": {"this_calculation": ["VASP, LAK single point, 9 runs (light settings): from 38 s (4 atoms, 5×5×5 k-mesh, spin-polarised) to 4.7 min (8 atoms, 6×6×6 k-mesh, spin-polarised) on 4 vCPUs, summing to 18 min.", "The learned potential PET-OMat, finite-difference Hessian to precondition DFT's relaxation, 2 runs (4 atoms): 6 to 7 s each on 4 vCPUs (Intel Xeon).", "VASP, LAK relaxation (4 atoms, 500 k-points, 4 steps): 2.2 min on 4 vCPUs (AMD EPYC).", "VASP, LAK relaxation (4 atoms, 2,048 k-points, 3 steps): 1.7 min on 16 vCPUs (AMD EPYC).", "VASP, LAK single point with band energies (4 atoms, 686 k-points, bands at 85 k-points): 86 s on 4 vCPUs (AMD EPYC).", "Together these used 1.9 vCPU-hours."]}}